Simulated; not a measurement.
{"series": "The (32-51) twin boundary in hcp crystals", "what_changes": "the crystal", "about": "These values are gathered from the members' own records, and the series may have further members that aren't given here. A pair of members is compared in the methods that have both. The methods disagree on it if two put it in opposite orders, each by more than any stated margin, and it's otherwise too close to tell if one is within that margin. Signs are counted likewise. A percentage is null where the mean size is within the margin. Agreement between methods doesn't show that they're right.", "quantities": [{"quantity": "the boundary's energy, in J/m²", "methods_and_checks": [{"for": ["Co"], "about": "DFT at 0 K in the DFT code, on the lowest form that a search with potentials found, but for any that was set aside. The parted faces keep the boundary's repeat, with no larger reconstruction, and may keep part of the boundary. This sort missed its lab check, of clean boundaries in metals. The median of three of our higher-energy boundaries stood for a polycrystal. The energies were measured hot, and ours are at 0 K. Works of separation are unchecked."}, {"for": ["Hf", "Ru", "Zr"], "about": "DFT at 0 K in the DFT code, on the lowest form that a search with potentials found, but for any that was set aside. r²SCAN relaxed it, and PBEsol and RPBE are single points, scaled to their own bulk volumes. The parted faces keep the boundary's repeat, with no larger reconstruction, and may keep part of the boundary. This sort missed its lab check, of clean boundaries in metals. The median of three of our higher-energy boundaries stood for a polycrystal. The energies were measured hot, and ours are at 0 K. Works of separation are unchecked."}], "members": [{"member": "Co"}, {"member": "Hf", "r²SCAN": 0.894, "PBEsol": 0.818, "RPBE": 0.817}, {"member": "Ru", "r²SCAN": 2.02, "PBEsol": 2.137, "RPBE": 1.84}, {"member": "Zr", "note": "In our r²SCAN single points the ω phase lies about 15 meV an atom below hcp, so an ω-like core would be favoured. The grains are distorted even in their middles (an atom's neighbours lie up to 0.13 Å from their places), so the two boundaries interact. ", "r²SCAN": 0.635, "PBEsol": 0.583, "RPBE": 0.595}]}, {"quantity": "the work of separation, in J/m²", "methods_and_checks": [{"for": ["Co"], "about": "DFT at 0 K in the DFT code, on the lowest form that a search with potentials found, but for any that was set aside. The parted faces keep the boundary's repeat, with no larger reconstruction, and may keep part of the boundary. This sort missed its lab check, of clean boundaries in metals. The median of three of our higher-energy boundaries stood for a polycrystal. The energies were measured hot, and ours are at 0 K. Works of separation are unchecked."}, {"for": ["Hf", "Ru", "Zr"], "about": "DFT at 0 K in the DFT code, on the lowest form that a search with potentials found, but for any that was set aside. r²SCAN relaxed it, and PBEsol and RPBE are single points, scaled to their own bulk volumes. The parted faces keep the boundary's repeat, with no larger reconstruction, and may keep part of the boundary. This sort missed its lab check, of clean boundaries in metals. The median of three of our higher-energy boundaries stood for a polycrystal. The energies were measured hot, and ours are at 0 K. Works of separation are unchecked."}], "members": [{"member": "Co"}, {"member": "Hf", "r²SCAN": 3.19, "PBEsol": 3.32, "RPBE": 2.7}, {"member": "Ru", "r²SCAN": 5.12, "PBEsol": 5.57, "RPBE": 4.36}, {"member": "Zr", "note": "In our r²SCAN single points the ω phase lies about 15 meV an atom below hcp, so an ω-like core would be favoured. The grains are distorted even in their middles (an atom's neighbours lie up to 0.13 Å from their places), so the two boundaries interact. ", "r²SCAN": 2.94, "PBEsol": 3.16, "RPBE": 2.54}]}, {"quantity": "the excess volume, in Å³/Å²", "methods_and_checks": [{"for": ["Co"], "about": "DFT at 0 K in the DFT code, on the lowest form that a search with potentials found, but for any that was set aside. The parted faces keep the boundary's repeat, with no larger reconstruction, and may keep part of the boundary. This sort missed its lab check, of clean boundaries in metals. The median of three of our higher-energy boundaries stood for a polycrystal. The energies were measured hot, and ours are at 0 K. Works of separation are unchecked."}, {"for": ["Hf", "Ru", "Zr"], "about": "DFT at 0 K in the DFT code, on the lowest form that a search with potentials found, but for any that was set aside. r²SCAN relaxed it, and PBEsol and RPBE are single points, scaled to their own bulk volumes. The parted faces keep the boundary's repeat, with no larger reconstruction, and may keep part of the boundary. This sort missed its lab check, of clean boundaries in metals. The median of three of our higher-energy boundaries stood for a polycrystal. The energies were measured hot, and ours are at 0 K. Works of separation are unchecked."}], "members": [{"member": "Co"}, {"member": "Hf", "r²SCAN": 0.13}, {"member": "Ru", "r²SCAN": 0.28}, {"member": "Zr", "note": "In our r²SCAN single points the ω phase lies about 15 meV an atom below hcp, so an ω-like core would be favoured. The grains are distorted even in their middles (an atom's neighbours lie up to 0.13 Å from their places), so the two boundaries interact. ", "r²SCAN": 0.07}]}]}